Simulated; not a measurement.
{"formula": "Tl3ScF6", "space_group": "Fm-3m", "property": "Bader charges", "method": {"name": "r²SCAN, with Bader's analysis of the density", "program": "our DFT code", "known_error": "In our tests on over 100 crystals, our DFT code's and VASP's mean charges of an element differed by 0.01 e in the median, and by about 0.3 e at most, in perchlorates, where our DFT code's match a calculation with all the electrons."}, "notes": ["A Bader charge is not an oxidation state: in a salt it's usually smaller, and in an alloy it also counts how the atoms share the space.", "Our own script averages the atoms' charges, and gives any maximum of the density on a bond between two like atoms of a non-metal or metalloid to those atoms.", "The values leave out spin–orbit coupling.", "The remaining notes are on the crystal's structure and ground state.", "The gap of a halide in r²SCAN is typically 25 to 35% too narrow, by our tests.", "With spin–orbit coupling a gap in r²SCAN is usually too narrow, so it needn't be nearer the real one than the gap without."], "caution": "The crystal's structure or ground state is in some doubt; see the notes after the results.", "values": {"mean_charges_e": {"Tl": 0.89, "Sc": 2.22, "F": -0.82}, "mean_basin_volumes_Å3": {"Tl": 30.3, "Sc": 7.9, "F": 16.1}}, "structure": {"cell": {"a": 9.208}, "sites": [["Tl", "4a", 0, 0, 0], ["Tl", "8c", 0.25, 0.25, 0.25], ["Sc", "4b", 0.5, 0.5, 0.5], ["F", "24e", 0.282, 0, 0]], "relaxed_in": "r²SCAN", "starting_structure": "a calculated one from the Materials Cloud three-dimensional crystals database, as copied in the data set Massive Atomic Diversity"}, "ground_state": {"method": "r²SCAN", "program": "our DFT code", "energy_above_hull_meV_per_atom": 51, "magnetic_order": "none"}, "notes_on_the_results": {"notes": ["The remaining notes are on the crystal's structure and ground state.", "The crystal lies 51 meV per atom above another structure of this formula, one from our own calculations in space group C2/c."]}, "run_times": {"this_property": ["Our DFT code, r²SCAN single point with Bader charges (10 atoms, 6×6×6 k-mesh): 6 s on 4 vCPUs (AMD EPYC)."]}}